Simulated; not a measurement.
{"formula": "TiNF", "space_group": "Pmmn", "property": "refractive index and optical absorption", "method": {"name": "r²SCAN+rVV10 by independent particles, moved to HSE06's gap, without excitons, local fields, phonons or spin–orbit coupling", "program": "dft", "known_error": "In our tests on 54 crystals with direct gaps over 1.2 eV, it missed the refractive index measured below the gap by 3% on average, while Abbe numbers were about a quarter too high, and absorption near the edge was often only half the measured."}, "notes": ["Local fields would lower the index and the absorption most for light polarised perpendicular to its layers. In our tests on four layered semiconductors, that index less the one within the layers was 0.2 to 0.6 too high, so a large birefringence may be half the real one, and a small one many times too small or of the wrong sign.", "The onsets share the error of HSE06's gap. We have no test on such crystals, and in our tests on other compounds of early transition metals HSE06 was usually wider than the measured gap, mostly an edge of absorption, by 0.4 to 1.0 eV."], "caution": "Some of these results are doubtful; see the notes after them.", "structure": {"origin_choice": 2, "cell": {"a": 3.049, "b": 3.927, "c": 5.692}, "sites": [["Ti", "2a", 0.25, 0.25, 0.1435], ["N", "2b", 0.25, 0.75, 0.082], ["F", "2b", 0.25, 0.75, 0.6233]], "relaxed_in": "r²SCAN+rVV10", "starting_structure": "a calculated one from the Alexandria database"}, "values": {"refractive_index_at_long_wavelengths": 2.66, "electronic_permittivity": 7.09, "refractive_index_at_589_nm": 2.86, "refractive_index_at_589_nm_by_polarisation": {"along a": 2.61, "along b": 3.6, "along c": 2.23}, "birefringence_at_long_wavelengths": 0.917, "birefringence_at_589_nm": 1.364, "abbe_number": null, "onset_of_direct_absorption_at_1_per_μm_eV": 1.71, "onset_above_band_gap_eV": 0.01, "onset_of_direct_absorption_at_10_per_μm_eV": 3.06, "direct_absorption_at_589_nm_per_μm": 5.1, "efficiency_of_an_ideal_solar_cell_0.5_μm_thick_by_direct_absorption_percent": 28.6}, "ground_state": {"method": "r²SCAN+rVV10", "program": "dft", "energy_above_hull_meV_per_atom": 60, "magnetic_order": "none"}, "notes_on_the_results": {"notes": ["Every transition is moved up by 0.78 eV, which makes the least direct gap 1.71 eV, as in HSE06. That is also its band gap.", "The transition across r²SCAN+rVV10's least direct gap, at Γ, is weak: its Kane energy 2|p|²/m is 0.85 eV, as a mean over polarisations (2.5 along a, 0.00 along b and 0.00 along c). The first transition at that point whose mean Kane energy is 1 eV or more lies 1.40 eV higher.", "Some polarisation reaches 1 per μm at 1.71 eV, and at 3.29 eV all of them do, a spread of 1.57 eV. By axis, it is first reached at 1.71 eV along a, 1.96 eV along b and 3.29 eV along c.", "Up to 9 eV, the mean ε₂, smoothed by 0.1 eV, has peaks of 1.7 at 1.9 eV, 13 at 3.9 eV and 5.7 at 6.4 eV.", "Light of 589 nm lies above the direct gap, so the index there is the real part of a complex one, which we haven't tested and which can change fast with the wavelength. The mean index rises by 0.1078 from 656 to 486 nm, for an Abbe number of 17.2, which doesn't count, since the crystal absorbs at or near those wavelengths.", "Sunlight (AM1.5G) offers 22.2 mA/cm² above the band gap of 1.71 eV, of which a film 500 nm thick on a mirror, with no reflection at its front, absorbs 22.0. With only the radiative loss of a perfect absorber with that gap, a film's efficiency would be 28.6%.", "The remaining notes are on the crystal's structure and ground state.", "Another structure of this formula, one built by analogy with a form of ZrNF, in space group P4/nmm, lies 22 meV per atom below the crystal.", "At its size, the gap in r²SCAN+rVV10 is typically 20 to 40% too narrow, by our tests, and can be under half the real one."]}, "run_times": {"this_property": ["HSE06 single point with band energies (6 atoms, 315 k-points, bands at 3 k-points): 13 s on 16 vCPUs (AMD EPYC).", "r²SCAN+rVV10 single point with independent-particle optics (6 atoms, 490 k-points, 245-point k-mesh for the optics, 51 bands, k·p interpolation between the k-points): 23 s on 4 vCPUs (AMD EPYC).", "r²SCAN+rVV10 single point with independent-particle optics (6 atoms, 490 k-points, 1 k-point for the optics, 19 empty bands): 11 s on 4 vCPUs (AMD EPYC).", "Together these used 5.7 vCPU-minutes."]}}